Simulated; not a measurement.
{"formula": "Ca2Ir2Al", "space_group": "C2/c", "property": "optical response and colour of a metal", "method": {"name": "r²SCAN", "program": "dft", "known_error": "In our tests on 21 metals, its reflectance near 633 nm missed the measured one by 4 percentage points in the median, but by 19 to 28 in copper, TiN and AuAl₂, and in an earlier test by 38 in VN."}, "notes": ["The spectrum is that of independent particles, without local fields or spin–orbit coupling. The free electrons' damping isn't calculated, but taken as 0.1 eV. The transitions between bands are smeared by 0.1 eV, and their lifetimes, which would smooth peaks and dips, are left out.", "A reflectance is a flat surface's at normal incidence, and the colour is that of its mirror reflection in daylight. They and ε are means over polarisations. The film is free-standing and has that mean ε, and the sunlight is AM1.5G. The sphere is far smaller than the wavelength, and a value for a range is a mean over photon energy. The dip is the lowest clear local minimum from 390 to 750 nm, and its place is only rough.", "The lowest plasmon is taken as the first energy at which ε₁ rises through zero with an ε₂ under 2, or under 5 if that zero is sharp. The strongest peak of energy loss can lie far higher. Over 8 eV ε₁ often grazes zero, so the plasmon can be many eV wide, and another zero could have counted. Its energy hasn't been tested against measurement."], "caution": "The crystal's structure or ground state is in some doubt; see the notes after the results.", "structure": {"cell": {"a": 9.94, "b": 5.744, "c": 7.457, "beta": 101.71}, "sites": [["Ca", "8f", 0.1465, 0.1356, 0.1424], ["Ir", "8f", 0.137, 0.3537, 0.5092], ["Al", "4e", 0, 0.581, 0.25]], "relaxed_in": "r²SCAN", "starting_structure": "a calculated one, made by putting other elements into a structure from the Materials Project or the Crystallography Open Database and relaxing it with the learned potential PET-OMat"}, "values": {"unscreened_plasma_energy_of_free_electrons_eV": 2.74, "least_unscreened_plasma_energy_over_polarisations_eV": 2.49, "polarisation_of_plasmon_and_onset": "in the direction in which the crystal conducts best", "lowest_plasmon_eV": 11.42, "interband_onset_eV": null, "reflectance_percent": {"450 nm": 44, "550 nm": 44, "633 nm": 46, "650 nm": 46}, "permittivity_at_633_nm": {"ε1": 2.4, "ε2": 16}, "dip_in_reflectance": {"wavelength_nm": 500, "reflectance_percent": 43}, "interband_ε2": {"0.5 eV": 34, "0.75 eV": 28, "1 eV": 26, "1.25 eV": 19, "1.5 eV": 18, "2 eV": 15, "3 eV": 13, "5 eV": 5.4}, "colour_CIELAB": {"L*": 72, "a*": 1, "b*": 1, "C*": 1}, "sunlight_absorbed_by_an_opaque_piece_percent": 51, "daylight_through_a_10_nm_film_percent": 31, "width_of_hyperbolic_range_eV": 0.0, "absorption_of_a_small_sphere_in_water_um2_per_um3": {"400 to 700 nm": 15, "700 to 1350 nm": 6.5}, "mean_interband_ε2_from_800_to_2500_nm": 24}, "ground_state": {"method": "r²SCAN", "program": "dft", "energy_above_hull_meV_per_atom": 0, "magnetic_order": "none"}, "notes_on_the_results": {"notes": ["The free electrons' plasma energy is 2.74 eV (3.0 at 25° from a, 2.7 along b and 2.5 at 37° from c). The plasmon is given for light polarised in the direction in which the crystal conducts best. That polarisation's ε₁ first rises through zero at 0.82 eV, but with an ε₂ of 38 that is too damped to count as a plasmon. The lowest zero that is sharp, or has little loss, is the plasmon at 11.42 eV.", "For light polarised in the direction in which the crystal conducts best, the ε₂ of the transitions between bands is already over 1 at 0.3 eV, the lowest energy that is looked at, so no onset is given. A clear window, in which it stays under 1 just above the plasmon, is looked for only where the plasmon lies under 5 eV.", "At 633 nm, by axis, ε is −1.2 + 23i at 15° from c, 3.7 + 14i at 26° from a and 4.7 + 9.9i along b. Depending on the polarisation, the reflectance runs from 36 to 57%, a contrast of 21 points.", "The absorption of a small sphere of it in water has no strong, clear peak between 0.5 and 5 eV, but rises to 93 μm² per μm³ by 5 eV. The sphere's plasmon needs ε₁ near −3.5 and a small ε₂.", "From 1.90 eV to 3.84 eV, ε₁ is negative for one polarisation and positive for another, and that is the widest of several such stretches. But to count as hyperbolic it has to be larger in size than ε₂ in both, and no such range is 0.05 eV wide. Within that stretch it comes nearest at 3.40 eV, where ε is −4.1 + 11i at 20° from c and 4.5 + 12i along b.", "The remaining notes are on the crystal's structure and ground state.", "Learned potentials relaxed some other structures of this formula and put them higher, and DFT didn't calculate them, so one may still be lower.", "Spin–orbit coupling takes the ground state's density of states at the Fermi level from 0.48 to 0.61 per eV per atom."]}, "run_times": {"this_property": ["r²SCAN single point with independent-particle optics (10 atoms, 300 k-points, 100 empty bands): 18 min on 16 vCPUs (AMD EPYC)."]}}